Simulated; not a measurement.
{"series": "Capture at the levels of Ag_i in α-Al₂O₃", "what_changes": "the charge", "about": "These values are gathered from the members' own records, and the series may have further members that aren't given here. A pair of members is compared in the methods that have both. The methods disagree on it if two put it in opposite orders, each by more than any stated margin, and it's otherwise too close to tell if one is within that margin. Signs are counted likewise. A percentage is null where the mean size is within the margin. Agreement between methods doesn't show that they're right.", "quantities": [{"quantity": "the level above the valence band, in eV"}, {"quantity": "the mean of the two charges' relaxation energies, in eV"}, {"quantity": "the classical barrier to capturing an electron, in eV, where the level is in the gap and the curves give one under 2.5", "methods_and_checks": ["DFT, in supercells of 120 to 224 sites, with the screened hybrid HSE06, r²SCAN with 1/ε∞ of exact exchange (DD-r²SCAN), the middle-range hybrid HISS and plain r²SCAN. Each has its own band edges and its own curves, along the line between the two charges' minima. A small v is a vacancy. These missed their lab check: half of 16 in HSE06 were 0.12 to 2.3 eV where the measured activation energy is under 0.09, so a high one doesn't show that the real capture is slow."], "members": [{"member": "(+3/+2)", "note": "Its own record has further notes. HSE06's is over 2.5."}, {"member": "(+2/+1)", "note": "Its own record has further notes. HSE06's is over 2.5."}, {"member": "(+1/0)", "note": "0 is never the stable charge. Its own record has further notes. HSE06's, DD-r²SCAN's, HISS's and r²SCAN's rest on an extended curve.", "HSE06": 0.05, "DD-r²SCAN": 0.0, "HISS": 0.02, "r²SCAN": 0.07}, {"member": "(0/-1)", "note": "0 is never the stable charge. Its own record has further notes.", "HISS": 0.05, "r²SCAN": 0.0}]}, {"quantity": "the classical barrier to capturing a hole, in eV, where the level is in the gap and the curves give one under 2.5"}]}